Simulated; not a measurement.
{"formula": "Cu2CoSnS4", "space_group": "I-42m", "property": "relaxed structure and ground state", "method": {"name": "optB88-vdW", "program": "VASP 6.6.1", "in_general": "The crystal is relaxed with density functional theory in VASP, a plane-wave PAW code, using optB88-vdW, a nonlocal van der Waals functional, with spin. DFT starts from a learned potential's guess (PET-MAD or PET-OMat) where that lies near the starting structure, and from the starting structure too where the guess goes far. A few collinear magnetic orders are tried wherever a moment survives, and the relaxation keeps the starting symmetry unless such an order lowers it. All this is at 0 K, for perfectly ordered crystals, without zero-point energy, spin–orbit coupling or a Hubbard U. VASP gives the energies, forces and stresses, and our own optimiser moves the atoms and the cell, with the stress corrected for the finite cutoff.", "caveats": ["This functional's exchange is a GGA's, which makes a magnetic insulator's gap far too narrow, or closes it. In our test rev-vdW-DF2 gave NiCl₂ 1.0 eV, where HSE06 gave 4.2.", "The ground state's runs didn't search the filling of the open d or f shell, so a state of lower energy, perhaps with a gap, may have been missed."]}, "notes": ["This functional's exchange is a GGA's, which makes a magnetic insulator's gap far too narrow, or closes it. In our test rev-vdW-DF2 gave NiCl₂ 1.0 eV, where HSE06 gave 4.2."], "caution": "Some of these results are doubtful; see the notes after them.", "structure": {"cell": {"a": 5.418, "c": 10.722}, "sites": [["Cu", "4d", 0, 0.5, 0.25], ["Co", "2a", 0, 0, 0], ["Sn", "2b", 0, 0, 0.5], ["S", "8i", 0.2304, 0.2304, 0.1311]], "relaxed_in": "optB88-vdW", "starting_structure": "a measured one from the Crystallography Open Database", "before_relaxation": {"space_group": "I-42m", "cell": {"a": 5.396, "c": 10.789}, "sites": [["Cu", "4d", 0, 0.5, 0.25], ["Co", "2a", 0, 0, 0], ["Sn", "2b", 0, 0, 0.5], ["S", "8i", 0.2421, 0.2421, 0.1332]]}}, "values": {"volume_Å3_per_atom": 19.67, "density_g_per_cm3": 4.57, "formation_energy_eV_per_atom": -0.384, "band_gap_eV": 0.08, "least_direct_gap_eV": 0.11, "magnetic_order": "antiferromagnetic", "net_spin_moment_μB_per_formula_unit": 0.0, "largest_atomic_spin_moment_μB": 1.92}, "measured": ["Measured at an unlisted temperature: a = 5.396 Å and c = 10.789 Å (Gulay et al., Journal of Alloys and Compounds 377, 306, 2004; COD 1533607). The relaxed volume is 0.2% larger. In the measured cell, the relaxed fractional coordinates put every atom within 0.10 Å of its measured place. One Co atom's 4 nearest S in the measured crystal lie at a mean of 2.34 Å, and in the relaxed one the same atoms lie at a mean of 2.26 Å. Either the calculation or the measurement may be at fault, since published coordinates are often much less sure than the cell."], "notes_on_the_results": {"notes": ["Relaxed Cu₂CoSnS₄: space group I-42m, 8 atoms in the primitive cell, 19.67 Å³ per atom, 4.57 g/cm³", "Neighbours: Cu has 4 S at 2.31 Å [CuS₄ tetrahedron]. Co has 4 S at 2.26 Å [CoS₄ tetrahedron, angles 103 to 113°]. Sn has 4 S at 2.50 Å [SnS₄ tetrahedron]. S has 1 Co at 2.26 Å, 2 Cu at 2.31 Å and 1 Sn at 2.50 Å. The shortest Cu–Co distance is 3.81 Å, Cu–Sn 3.81 Å, Cu–Cu 3.83 Å and Co–Sn 3.83 Å.", "Formation energy: −0.384 eV per atom, from fcc Cu (space group Fm-3m), ferromagnetic hcp Co (space group P6_3/mmc), grey Sn (space group Fd-3m) and orthorhombic S₈ (space group Fddd).", "Magnetism: antiferromagnetic, with no net moment. Spins are opposed in half of the Co–Co pairs at 5.42 Å and in half at 6.59 Å. The spins form alternating (101) layers, 4.8 Å apart. The moments within atomic spheres, whose radii are about 0.4 of each atom's shortest bond and so grow with it, are Cu ±0.04, Co ±1.92, S ±0.05 μB.", "This is the lowest state found from five collinear starts. On the structure relaxed from parallel spins, rougher runs with fewer k-points give the states these energies in meV per Co, by the share of Co–Co pairs that are opposed: this order (half at 5.43 Å and half at 6.59 Å), −56; none at 5.43 Å and all at 6.59 Å, −46; all at 5.43 Å and half at 6.59 Å, −30; parallel, 0. With each relaxed and with the full k-points, this state lies 56 meV per Co below parallel spins. The list leaves out the state without moments, which lies at +474.", "By our own fit to the orders' energies, the couplings compete. So a non-collinear order, which this search leaves out, is likely to be lower.", "Band gap (optB88-vdW): 0.08 eV, indirect. The least direct gap is 0.11 eV. That is in the zone of the magnetic cell, which is twice as large as the crystal's primitive cell and folds its bands."]}, "run_times": {"this_calculation": ["VASP, optB88-vdW single point, 6 runs (8 atoms): from 44 s (32 k-points, spin-polarised, light settings) to 3.4 min (288 k-points, spin-polarised) on 16 vCPUs, summing to 8.6 min.", "VASP, optB88-vdW single point, 6 runs (16 atoms, spin-polarised): from 90 s (72 k-points, light settings) to 4.0 min (108 k-points, light settings) on 32 vCPUs, summing to 16 min.", "The learned potential PET-OMat, finite-difference Hessian to precondition DFT's relaxation, 2 runs: 10 s (8 atoms) and 12 s (16 atoms) on 4 vCPUs (AMD EPYC).", "VASP, optB88-vdW relaxation (8 atoms, 147 k-points, spin-polarised, 3 steps): 4.3 min on 16 vCPUs (AMD EPYC).", "VASP, optB88-vdW relaxation (16 atoms, 64 k-points, spin-polarised, 3 steps): 9.7 min on 32 vCPUs (Intel Xeon).", "VASP, optB88-vdW single point with band energies (16 atoms, 64 k-points, bands at 184 k-points, spin-polarised): 19 min on 32 vCPUs (Intel Xeon).", "Together these used 27 vCPU-hours."]}}